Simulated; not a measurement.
{"formula": "FeCoP4", "space_group": "P2/m", "property": "band gap", "method": {"name": "HSE06, without phonons or spin–orbit coupling", "program": "dft", "known_error": "In our tests HSE06 closed several narrow gaps, of up to 0.3 eV, and an optical one of 0.75 eV. A zero can also be false where the real crystal has a lower symmetry."}, "notes": ["The run keeps the crystal's symmetry, so it could miss a gap that needs orbitals or charges to order.", "The remaining notes are on the crystal's structure and ground state.", "r²SCAN puts the magnetic metals Cr, Fe and Co too low in energy beside many of their compounds, so one that has been made can seem unstable, most of all where that element is among its competing phases.", "r²SCAN can give a metal moments that are too large, or that the real one lacks, and can choose the wrong order."], "caution": "The crystal's structure or ground state is in some doubt; see the notes after the results.", "structure": {"cell": {"a": 4.882, "b": 2.81, "c": 5.605, "beta": 89.94}, "sites": [["Fe", "1a", 0, 0, 0], ["Co", "1h", 0.5, 0.5, 0.5], ["P", "2m", 0.1711, 0, 0.6324], ["P", "2n", 0.3248, 0.5, 0.1267]], "relaxed_in": "r²SCAN", "starting_structure": "a guess, made by putting other elements into another crystal's structure, and relaxing or resizing it with learned potentials"}, "values": {"band_gap_eV": 0.0, "sizes_of_the_largest_moments_within_atomic_spheres_μB": {"Fe": 0.77, "Co": 0.7}}, "ground_state": {"method": "r²SCAN", "program": "dft", "energy_above_hull_meV_per_atom": 33, "band_gap_eV": 0.0, "magnetic_order": "antiferromagnetic", "kind_of_order_is_decided_in_this_method": false}, "notes_on_the_results": {"notes": ["The remaining notes are on the crystal's structure and ground state.", "The magnetic order is undecided, since the lowest states are too close to rank with confidence."]}, "run_times": {"this_property": ["HSE06 single point with band energies (12 atoms, 120 k-points, bands at 8 k-points, spin-polarised): 61 s on 16 vCPUs (AMD EPYC).", "HSE06 single point (12 atoms, 120 k-points, spin-polarised): 36 s on 16 vCPUs (AMD EPYC).", "Together these used 26 vCPU-minutes."]}}